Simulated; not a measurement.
{"what": "the Ti 2p, O 1s and N 1s XPS lines at a defect", "defect": "Ti in place of Si", "place": "2.1 Å from the electrode's outer plane at interface 1", "stack": "amorphous SiO₂ between TiN(001) electrodes with 1.7 more O per nm²", "series": ["XPS lines: Impurities in place of the oxide's cation at interface 1, in a stack of amorphous SiO₂ between TiN(001) electrodes with 1.7 more O per nm², by the element", "XPS lines: Ti in place of the oxide's cation at the interface, for amorphous SiO₂ between electrodes, by the electrode"], "model": "The clean cell has 266 atoms and an area of 116 Å², with sides of 10.8 and 10.8 Å. It repeats the electrode and the oxide with no vacuum, so it's a shorted capacitor with two interfaces, whose outer planes of metal are 20.8 Å apart. The electrode is 5 atomic planes of rock-salt TiN(001). It has r²SCAN's lattice. The oxide has 2 O atoms beyond its formula for each interface. The learned potential PET-MAD melted the oxide and cooled it over 19 ps to its bulk's density, with springs that kept the electrode whole, the silica fully bonded and the layers from mixing. r²SCAN took the lowest of 2 such stacks, tried 14 local disturbances on it (none of the last round lowered it by over 0.06 eV), and relaxed its atoms and period. It is one model, and a real interface has many structures. A barrier comes from a straight line through the oxide's inner potentials, extended towards the metal, though in a glass they can bend. ", "method": "XPS binding energies by ΔSCF in VASP 6.6.1, with plane waves to 420 eV and PAW potentials, in the meta-GGA r²SCAN, the meta-GGA LAK and the GGA PBEsol, each self-consistent. A binding energy is the total energy with one core electron taken from one atom, less the ground state's, with the atoms held. The valence electrons relax about the hole. The hole is spherical and has no spin, and the other core electrons are frozen, so there are no multiplets, spin–orbit splittings, satellites or widths. The structures were relaxed beforehand in our DFT code's r²SCAN. The runs have the one k-point (¼, ¼, 0), 0.2 eV of Gaussian smearing and no spin. The electron goes to the Fermi level, so the cell stays neutral. The hole's periodic images are removed by this study's own model of a Gaussian charge between grounded plates, with the oxide's calculated optical permittivity. The metal's electrons screen the hole, partly on its own atom, whose gain is counted in the bands within about 1 eV of the Fermi level. Holes are made only in the metal and within about 5.5 Å of it, since in so small a cell a further one and its images can pull the oxide's conduction band down to the Fermi level. The defect has the lowest form that a search found near its site, from starts that were built by rule or proposed by learned potentials. It's named as it was built, and its bonds show what it became. Only a few of the added and near atoms have a hole. Most near ones were picked for a bond to an added atom or for the largest change of their potential in our DFT code, so they aren't typical. The Fermi level sets its charge. Its own images are removed by that model too, with the static permittivity and a charge that is fitted to the far atoms' levels. The PAW files are N, O, Si_GW and Ti_sv. Where mixing didn't settle, a run went on by direct minimisation, and any error from FEXCP is that first try's.", "known_errors": "Against measurements, this study's HSE06 values (r²SCAN's at metals) were off on average by 0.32 eV (28.4%) in 55 shifts of atoms at interfaces or defects (with the right sign in 50 of the 51 of 0.3 eV or more), 0.33 eV (12.1%) in 16 shifts between layers (with the right sign in 16 of the 16 of 0.3 eV or more) and 0.42 eV (42% of a typical shift of 1 eV) in 38 lines counted from another element's or from a metal's Fermi level. Our marks are 25% with nine right signs in ten for each of the first two groups, and 0.5 eV for the third. By those, the first misses. Without GeO₂'s values, whose miss led us to change Ge's PAW file, the first group was 0.29 eV (26.6%) off, and the first misses. 49 more measured values have no calculated one. A measured peak's assignment to a bonding is itself often inferred, and some were measured on another shell, as Ga's and Ge's 3d. Of the shifts in the first two groups, O's 12 were 0.50 eV (32.1%) off. As a test of the frozen core, HSE06's shifts between gas molecules were set against all-electron ΔSCF in PySCF: Ti 2p was, in one shift, 0.29 eV (7%) too large; O 1s was, on average over 15 shifts, 0.02 eV (1%) off; N 1s was, on average over 5 shifts, 0.07 eV (2%) off. The oxide's binding energies include this model's interface dipole, and are probably too high: against 18 measurements, such stacks' barriers for electrons in our DFT code's HSE06 were 0.8 eV off on average (25%) with oxidised interfaces and 1.3 eV (42%) with stoichiometric ones, mostly too low. In r²SCAN, in two stacks on Ru, a 4 × 4 mesh of k-points lowered the metal's line by 0.12 to 0.13 eV, which can be most of a metal atom's shift, and six of the oxide's by up to 0.06 eV (6% of a shift of 1 eV). In four stacks, twice the area moved eight of the oxide's lines by −0.07 to +0.12 eV. It raised most those whose hole draws part of an electron into the oxide, as happens where the barrier is low. ", "notes": ["A hole within 3.5 Å of the metal can take much of an electron from it. Its value is then that of this well-screened state, which lies up to about 1 eV under the poorly screened one, may hold only part of the line's intensity, and doesn't count in a mean line. That is so in r²SCAN, LAK and PBEsol for Ti267 with the defect."], "conventions": "A shift is positive where the binding energy is higher, and counts from a layer's mean line in the clean stack: Ti 2p and N 1s from that of the electrode and O 1s from that of the amorphous SiO₂. A mean line is that of the layer's regular inner atoms, with their mean initial state and the mean screening of up to three of them. In the oxide they are those 3 to 5.5 Å from the metal, which screens them more than it would a thick film, and so unevenly that this zero is uncertain by a few tenths of an eV. A shift's initial-state part is that of the core's Kohn–Sham level in the ground state, and its final-state part is the rest, which comes from how the hole is screened. Each binding energy is calculated as a difference from the same line in a gas, and put on an absolute scale by the measured Ti 2p₃/₂ at 465.4 eV in TiCl₄ (as given in Kahk, Faraday Discuss., 236, 364, 2022), O 1s at 539.9 eV in H₂O (as given in Huang, J. Chem. Theory Comput., 20, 7990, 2024) and N 1s at 405.56 eV in NH₃ (as given in Huang, J. Chem. Theory Comput., 20, 7990, 2024). A shift uses no measured value. Bader charges are our DFT code's, in r²SCAN, without the hole. Atoms keep their numbers in the clean stack. A depth counts from the plane that divides two layers, which an interface's own atoms can lie on either side of. Added atoms follow the last. A change is an atom's binding energy with the defect, less its own in the clean stack. Places in Å count from the defect's centre, with z across the layers.", "mean_lines_of_the_clean_stack": [{"line": "Ti 2p", "layer": "electrode", "inner_atoms": 13, "of_which_a_hole_counts_in_the_mean": 1, "shift_eV": "the zero", "Ti 2p₃/₂ binding energy from the Fermi level, eV": {"r²SCAN": 455.09, "LAK": 454.97, "PBEsol": 455.55}, "standard_deviation_of_their_initial_state_shifts_in_PBEsol_eV": 0.05}, {"line": "N 1s", "layer": "electrode", "inner_atoms": 13, "of_which_a_hole_counts_in_the_mean": 1, "shift_eV": "the zero", "N 1s binding energy from the Fermi level, eV": {"r²SCAN": 397.22, "LAK": 397.17, "PBEsol": 397.44}, "standard_deviation_of_their_initial_state_shifts_in_PBEsol_eV": 0.04}, {"line": "O 1s", "layer": "amorphous SiO₂", "inner_atoms": 26, "of_which_a_hole_counts_in_the_mean": 3, "shift_eV": "the zero", "O 1s binding energy from the Fermi level, eV": {"r²SCAN": 532.74, "LAK": 532.86, "PBEsol": 532.63}, "standard_deviation_of_their_initial_state_shifts_in_PBEsol_eV": 0.2, "part of the line that is screening by the other layers, in the continuum model, eV": -0.71}], "the_same_atoms_in_the_clean_stack": [{"atom": "O142", "place": "3.5 Å into the amorphous SiO₂ from the electrode's outer plane at interface 1", "bonds_angstrom": {"Si259": 1.614, "Si239": 1.654}, "bond_angles_degrees": [115], "bader_charge": -1.67, "O 1s shift, eV": {"r²SCAN": -0.07, "LAK": -0.08, "PBEsol": -0.08}, "parts_of_PBEsol's_shift_eV": {"initial_state": 0.24, "final_state": -0.32}, "O 1s binding energy from the Fermi level, eV": {"r²SCAN": 532.67, "LAK": 532.78, "PBEsol": 532.55}, "its_gain_of_electrons_with_the_hole_in_r²SCAN": 0.0}, {"atom": "N112", "place": "0.5 Å outside the electrode's outer plane at interface 1", "bonds_angstrom": {"Si259": 1.713, "Ti124": 2.195, "Ti123": 2.249, "Ti117": 2.366, "Ti116": 2.369, "Ti94": 2.68}, "bader_charge": -2.11, "N 1s shift, eV": {"r²SCAN": 0.11, "LAK": 0.16, "PBEsol": 0.05}, "parts_of_PBEsol's_shift_eV": {"initial_state": -0.26, "final_state": 0.31}, "N 1s binding energy from the Fermi level, eV": {"r²SCAN": 397.33, "LAK": 397.33, "PBEsol": 397.49}}], "with_the_defect": [{"place": "2.1 Å into the amorphous SiO₂ from the electrode's outer plane at interface 1", "new_bonds_angstrom": {"N112–Ti267": 2.05, "O142–Ti267": 1.88, "O208–Ti267": 2.02, "O236–Ti267": 2.0, "O241–Ti267": 1.85}, "atoms_with_a_hole": [{"atom": "Ti267", "which": "added", "place": "2.1 Å into the amorphous SiO₂ from the electrode's outer plane at interface 1", "bonds_angstrom": {"O241": 1.855, "O142": 1.878, "O236": 2.002, "O208": 2.024, "N112": 2.051}, "bader_charge": 2.1, "Ti 2p shift, eV": {"r²SCAN": 0.92, "LAK": 0.94, "PBEsol": 0.78}, "parts_of_PBEsol's_shift_eV": {"initial_state": 0.93, "final_state": -0.15}, "Ti 2p₃/₂ binding energy from the Fermi level, eV": {"r²SCAN": 456.01, "LAK": 455.91, "PBEsol": 456.33}, "its_gain_of_electrons_with_the_hole_in_r²SCAN": 1.25}, {"atom": "O142", "which": "bonded to the added Ti", "place": "4.0 Å into the amorphous SiO₂ from the electrode's outer plane at interface 1", "bonds_angstrom": {"Si239": 1.62, "Ti267": 1.878}, "bond_angles_degrees": [95], "bader_charge": -1.42, "O 1s shift, eV": {"r²SCAN": -2.23, "LAK": -2.27, "PBEsol": -2.08}, "parts_of_PBEsol's_shift_eV": {"initial_state": -0.71, "final_state": -1.37}, "O 1s binding energy from the Fermi level, eV": {"r²SCAN": 530.51, "LAK": 530.58, "PBEsol": 530.55}, "its_gain_of_electrons_with_the_hole_in_r²SCAN": -0.01, "change_eV": {"r²SCAN": -2.17, "LAK": -2.2, "PBEsol": -2.0}, "parts_of_PBEsol's_change_eV": {"initial_state": -0.95, "final_state": -1.05}}, {"atom": "N112", "which": "bonded to the added Ti", "place": "in the electrode's outer plane at interface 1", "bonds_angstrom": {"Ti267": 2.051, "Ti94": 2.104, "Ti116": 2.145, "Ti124": 2.159, "Ti123": 2.165, "Ti117": 2.204}, "bader_charge": -1.89, "N 1s shift, eV": {"r²SCAN": 0.15, "LAK": 0.15, "PBEsol": 0.14}, "parts_of_PBEsol's_shift_eV": {"initial_state": 0.11, "final_state": 0.03}, "N 1s binding energy from the Fermi level, eV": {"r²SCAN": 397.38, "LAK": 397.32, "PBEsol": 397.58}, "change_eV": {"r²SCAN": 0.04, "LAK": -0.01, "PBEsol": 0.09}, "parts_of_PBEsol's_change_eV": {"initial_state": 0.37, "final_state": -0.28}}], "near_atoms_angstrom": {"Ti267": [0.0, 0.0, 0.0], "O241": [1.79, 0.44, -0.17], "O142": [-0.01, 0.25, 1.86], "O236": [0.25, -1.99, 0.01], "O208": [-0.66, 1.9, 0.2], "N112": [-0.29, 0.13, -2.03], "Si239": [-0.14, 1.86, 1.79], "Ti116": [1.8, 0.55, -2.21], "Ti123": [0.11, -2.0, -2.13], "Ti117": [-0.72, 2.29, -2.02], "Si164": [1.25, -2.75, 1.03], "O202": [2.07, -1.68, 1.86], "Ti124": [-2.4, -0.27, -2.23], "Si185": [3.23, 0.77, 0.58], "N111": [2.24, -1.51, -2.15], "O138": [1.25, 2.7, 1.9], "N106": [1.38, 2.61, -2.2]}, "PBEsol's initial-state changes of the near atoms' lines, with no hole, eV": {"O241 1s": -0.23, "O142 1s": -0.95, "O236 1s": -0.89, "O208 1s": 0.49, "N112 1s": 0.37, "Si239 2p": -0.21, "Ti116 2p": 0.01, "Ti123 2p": 0.09, "Ti117 2p": -0.2, "Si164 2p": -0.47, "O202 1s": -0.36, "Ti124 2p": -0.06, "Si185 2p": -0.15, "N111 1s": 0.0, "O138 1s": -0.03, "N106 1s": 0.03}}], "agreement_of_the_functionals_on_the_changes": {"margin": 0.1, "all methods": {"on_each_atom's_sign": {"agree": 1, "disagree": 0, "too_close_to_tell": 1}, "on_each_pair's_order": {"agree": 1, "disagree": 0}}, "LAK against r²SCAN": {"on_each_atom's_sign": {"agree": 1, "disagree": 0, "too_close_to_tell": 1}, "on_each_pair's_order": {"agree": 1, "disagree": 0}, "mean_difference": -0.04, "mean_absolute_difference_as_percent_of_the_mean_size": 3.6, "mean_absolute_difference_in_changes_between_atoms_as_percent_of_their_mean_size": 0.9}, "PBEsol against r²SCAN": {"on_each_atom's_sign": {"agree": 1, "disagree": 0, "too_close_to_tell": 1}, "on_each_pair's_order": {"agree": 1, "disagree": 0}, "mean_difference": 0.11, "mean_absolute_difference_as_percent_of_the_mean_size": 10.0, "mean_absolute_difference_in_changes_between_atoms_as_percent_of_their_mean_size": 5.4}}, "median minutes for one hole on 32 CPUs, with each functional starting from the last one's orbitals": {"PBEsol": 10.2, "r²SCAN": 5.7, "LAK": 5.0}, "run_times": ["single points of the ground state in VASP, in PBEsol, then r²SCAN, then LAK, 2 runs (266 atoms): 1,577 to 2,598 s each on 32 vCPUs (AMD EPYC).", "single points with a core hole in VASP, in PBEsol, then r²SCAN, then LAK, 10 runs (266 atoms): 1,004 to 2,554 s each on 32 vCPUs (AMD EPYC, Intel Xeon)."]}